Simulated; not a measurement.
{"material": "amorphous B₂O₃ on Ge", "family": "amorphous insulators on silicon, germanium and other cubic channels", "design": {"channel": "Ge", "host": "B", "guest": null, "share": 0.1, "nitrogen": 0}, "what": "one periodic stack of amorphous B₂O₃ and Ge(001), with two interfaces", "formula": "B64Ge88O112", "method": "A stack is periodic, with two abrupt interfaces on Ge(001), and has no native oxide, interlayer, hydrogen or fixed charge. The insulator has just enough extra anions to take the electrons of the faces' cut bonds. The insulator was melted and quenched between the faces by the learned potential PET-MAD, with every mass set to 25 u, under restraints that keep the channel whole, its back bonds free of anions, the anions apart and the film unpolarised. Then r²SCAN relaxed it for up to about eight steps at one k-point, with the channel's inner planes held, and lined up the two sides by the potentials at their atoms. The insulator's edges are medians over 6 cells of the glass alone, which PET-MAD quenched and r²SCAN relaxed. They are from PBE0 with 1/ε∞ of exact exchange, in one snapshot of PET-MAD's zero-point and 300 K vibrations. The channel's edges are HSE06's at r²SCAN's lattice, with the valence edge raised as spin–orbit coupling raises r²SCAN's. The code is our DFT code, but for the channel's lattice and spin–orbit shift and the glass's ε∞, which are VASP's.", "check_against_measurements": {"summary": "This method failed its check, against internal photoemission from one group on 12 channels and photoemission from seven groups on silicon. Between channels, a change in the insulator's conduction edge over the channel's valence edge was 0.68 eV off (root mean square), where 0.5 was allowed and predicting no change gives 0.70. A change of insulator was 0.69 eV off for electrons, against 0.64, and 0.87 for holes, against 0.92. Without silica, both were about twice as far off as predicting no change. Against internal photoemission, the conduction edges of insulators other than silica lay 0.5 eV too low on silicon, on average, and 0.5 eV too high on germanium. Barriers for holes were 0.7 eV too high on average, and Al₂O₃'s and HfO₂'s on silicon 0.9 to 2.3 eV too high. Nine of the alloy channels weren't compared, SiGe among them. The channel's gap, which the barrier for electrons subtracts, is unchecked, as are the density, the permittivity and the bonds.", "properties": {}}, "caveats": ["The potential feels no long-range field, and it sets where the ions near the interface end up, and so the interface's dipole. Melting eight pairs again in r²SCAN moved their mean barriers by up to 0.7 eV, and the standard errors leave that out.", "A stack has a gap if r²SCAN gives it over 0.3 eV at its one k-point. The others are averaged in, and the mean is unsound if they are the majority.", "By our own rule, a cell is partly crystallised if its cations' strongest Bragg peak is over half a perfect crystal's. Glassy ones have 0.15 to 0.4 of it, and some lie between.", "The hybrid's gaps of these glasses can miss those of real films by about 2 eV either way. Silica's is 9.9 eV against a measured 8.9 (Afanas'ev and Stesmans, 2000)."], "this_stack": {"electron_barrier_ev": 4.397, "hole_barrier_ev": 5.369, "r2scan_gap_at_one_k_point_ev": 0.407}, "mean_of_all_stacks": {"electron_barrier_ev": 5.147, "hole_barrier_ev": 4.619, "percent_with_a_gap": 80.0}, "partly_crystallised": false, "strongest_bragg_peak_of_the_cations": 0.111, "mean_atom_of_the_channel_faces": {"bonds_to_insulator_anions": 2.062, "bonds_to_insulator_cations": 0.0, "bonds_along_the_face": 0.0, "share_with_under_four_bonds": 0.125}, "largest_force_left_ev_angstrom": 0.2, "quench_ps": 13.8, "structure_from_learned_potential": {"lattice_angstrom": [[11.361, 0.0, 0.0], [0.0, 11.361, 0.0], [0.0, 0.0, 34.782]], "sites_fractional": [["Ge", 0.0369, 0.0367, 0.4068], ["Ge", 0.2653, 0.2493, 0.4301], ["Ge", 0.0093, 0.4921, 0.3975], ["Ge", 0.2019, 0.7055, 0.4081], ["Ge", 0.5097, 0.0191, 0.4014], ["Ge", 0.7947, 0.2955, 0.4066], ["Ge", 0.4874, 0.4648, 0.419], ["Ge", 0.7608, 0.7592, 0.3998], ["Ge", 0.1478, 0.3554, 0.3677], ["Ge", 0.3588, 0.1406, 0.3708], ["Ge", 0.1261, 0.8731, 0.3693], ["Ge", 0.3759, 0.6131, 0.374], ["Ge", 0.6246, 0.3823, 0.3695], ["Ge", 0.8846, 0.1344, 0.3674], ["Ge", 0.6244, 0.8796, 0.3632], ["Ge", 0.8794, 0.6237, 0.3621], ["Ge", 0.008, 0.2563, 0.3256], ["Ge", 0.2529, 0.0013, 0.3284], ["Ge", 0.0021, 0.7551, 0.3256], ["Ge", 0.2531, 0.4979, 0.3277], ["Ge", 0.4991, 0.25, 0.3288], ["Ge", 0.755, 0.0057, 0.3266], ["Ge", 0.4946, 0.7449, 0.3287], ["Ge", 0.7474, 0.5001, 0.3258], ["Ge", 0.125, 0.125, 0.2858], ["Ge", 0.375, 0.375, 0.2858], ["Ge", 0.125, 0.625, 0.2858], ["Ge", 0.375, 0.875, 0.2858], ["Ge", 0.625, 0.125, 0.2858], ["Ge", 0.875, 0.375, 0.2858], ["Ge", 0.625, 0.625, 0.2858], ["Ge", 0.875, 0.875, 0.2858], ["Ge", 0.0, 0.0, 0.245], ["Ge", 0.25, 0.25, 0.245], ["Ge", 0.0, 0.5, 0.245], ["Ge", 0.25, 0.75, 0.245], ["Ge", 0.5, 0.0, 0.245], ["Ge", 0.75, 0.25, 0.245], ["Ge", 0.5, 0.5, 0.245], ["Ge", 0.75, 0.75, 0.245], ["Ge", 0.125, 0.375, 0.2041], ["Ge", 0.375, 0.125, 0.2041], ["Ge", 0.125, 0.875, 0.2041], ["Ge", 0.375, 0.625, 0.2041], ["Ge", 0.625, 0.375, 0.2041], ["Ge", 0.875, 0.125, 0.2041], ["Ge", 0.625, 0.875, 0.2041], ["Ge", 0.875, 0.625, 0.2041], ["Ge", 0.0, 0.25, 0.1633], ["Ge", 0.25, 0.0, 0.1633], ["Ge", 0.0, 0.75, 0.1633], ["Ge", 0.25, 0.5, 0.1633], ["Ge", 0.5, 0.25, 0.1633], ["Ge", 0.75, 0.0, 0.1633], ["Ge", 0.5, 0.75, 0.1633], ["Ge", 0.75, 0.5, 0.1633], ["Ge", 0.125, 0.125, 0.1225], ["Ge", 0.375, 0.375, 0.1225], ["Ge", 0.125, 0.625, 0.1225], ["Ge", 0.375, 0.875, 0.1225], ["Ge", 0.625, 0.125, 0.1225], ["Ge", 0.875, 0.375, 0.1225], ["Ge", 0.625, 0.625, 0.1225], ["Ge", 0.875, 0.875, 0.1225], ["Ge", 0.0039, 0.9969, 0.0785], ["Ge", 0.2604, 0.2441, 0.083], ["Ge", 0.0007, 0.4967, 0.0837], ["Ge", 0.2486, 0.7504, 0.08], ["Ge", 0.5029, 0.9988, 0.0808], ["Ge", 0.757, 0.2482, 0.0817], ["Ge", 0.5021, 0.4931, 0.0806], ["Ge", 0.7533, 0.7518, 0.081], ["Ge", 0.1307, 0.3695, 0.0476], ["Ge", 0.3833, 0.1244, 0.0395], ["Ge", 0.135, 0.8771, 0.0348], ["Ge", 0.3674, 0.6134, 0.0417], ["Ge", 0.6338, 0.3669, 0.0405], ["Ge", 0.8825, 0.1317, 0.039], ["Ge", 0.6331, 0.882, 0.0394], ["Ge", 0.8834, 0.6233, 0.0433], ["Ge", 0.04, 0.2362, 0.0025], ["Ge", 0.2495, 0.0262, 0.9942], ["Ge", 0.0281, 0.7176, 0.0013], ["Ge", 0.2243, 0.4988, 0.0018], ["Ge", 0.5324, 0.2255, 0.9991], ["Ge", 0.7435, 0.0272, 0.998], ["Ge", 0.5107, 0.7319, 0.0087], ["Ge", 0.7356, 0.5222, 0.0038], ["O", 0.5299, 0.131, 0.8392], ["O", 0.0882, 0.6073, 0.4234], ["B", 0.7114, 0.5629, 0.8375], ["B", 0.3279, 0.6844, 0.47], ["O", 0.6322, 0.1609, 0.6526], ["B", 0.0276, 0.1674, 0.8459], ["B", 0.1804, 0.689, 0.613], ["O", 0.6281, 0.0451, 0.4819], ["B", 0.1678, 0.2669, 0.6254], ["B", 0.8338, 0.2074, 0.4932], ["O", 0.1769, 0.3665, 0.4508], ["B", 0.0039, 0.0918, 0.7736], ["O", 0.9899, 0.5176, 0.6313], ["O", 0.1758, 0.3108, 0.7185], ["O", 0.9706, 0.8996, 0.6719], ["O", 0.2833, 0.8453, 0.8311], ["O", 0.535, 0.8704, 0.504], ["O", 0.8461, 0.9794, 0.9631], ["O", 0.6912, 0.4009, 0.5152], ["O", 0.9558, 0.7497, 0.8115], ["O", 0.1008, 0.6492, 0.7742], ["O", 0.7902, 0.9927, 0.8972], ["O", 0.4762, 0.9457, 0.4453], ["B", 0.5128, 0.8181, 0.7576], ["B", 0.962, 0.4999, 0.6688], ["O", 0.4338, 0.0445, 0.8914], ["O", 0.2635, 0.7589, 0.5965], ["O", 0.0281, 0.6647, 0.8994], ["B", 0.1266, 0.3601, 0.6864], ["B", 0.0384, 0.1219, 0.5999], ["O", 0.5733, 0.4373, 0.4608], ["O", 0.7425, 0.668, 0.7242], ["B", 0.1486, 0.2399, 0.7478], ["O", 0.6367, 0.1254, 0.9782], ["B", 0.6644, 0.1198, 0.4539], ["O", 0.5157, 0.2363, 0.8983], ["O", 0.025, 0.2877, 0.8478], ["O", 0.4673, 0.7359, 0.615], ["O", 0.4907, 0.0539, 0.6863], ["O", 0.7034, 0.4711, 0.8118], ["O", 0.1216, 0.0924, 0.5728], ["B", 0.6203, 0.3855, 0.818], ["O", 0.614, 0.7618, 0.7675], ["O", 0.6153, 0.617, 0.0128], ["B", 0.0441, 0.9842, 0.8836], ["O", 0.5328, 0.4041, 0.8447], ["B", 0.7533, 0.6048, 0.5926], ["B", 0.6571, 0.0785, 0.7535], ["O", 0.4012, 0.6098, 0.4789], ["B", 0.2727, 0.1988, 0.5075], ["B", 0.2287, 0.892, 0.8628], ["O", 0.2303, 0.412, 0.9589], ["B", 0.0296, 0.5752, 0.8729], ["O", 0.0727, 0.5929, 0.8369], ["O", 0.4954, 0.8439, 0.8355], ["O", 0.0567, 0.4374, 0.5016], ["O", 0.6356, 0.6897, 0.9386], ["O", 0.2785, 0.8106, 0.68], ["B", 0.5655, 0.4679, 0.8762], ["O", 0.1372, 0.1292, 0.9827], ["O", 0.03, 0.3312, 0.9619], ["B", 0.1329, 0.3606, 0.9422], ["B", 0.2474, 0.9036, 0.7039], ["O", 0.3004, 0.1361, 0.5401], ["B", 0.5677, 0.1761, 0.8055], ["O", 0.4751, 0.3109, 0.9615], ["O", 0.3903, 0.3455, 0.4172], ["O", 0.8192, 0.8602, 0.8451], ["O", 0.8478, 0.9438, 0.5545], ["O", 0.1299, 0.1355, 0.4285], ["O", 0.3295, 0.9775, 0.7179], ["B", 0.832, 0.8595, 0.4683], ["O", 0.19, 0.3474, 0.653], ["O", 0.6252, 0.2815, 0.7997], ["O", 0.9434, 0.9956, 0.7602], ["O", 0.8243, 0.6811, 0.91], ["B", 0.0409, 0.6659, 0.8075], ["O", 0.2911, 0.1996, 0.8459], ["O", 0.1968, 0.6422, 0.6493], ["O", 0.7674, 0.5337, 0.9541], ["B", 0.6013, 0.1003, 0.6849], ["B", 0.4861, 0.3689, 0.59], ["B", 0.5691, 0.7172, 0.5949], ["O", 0.1116, 0.9168, 0.8596], ["O", 0.5512, 0.302, 0.6123], ["O", 0.6397, 0.8674, 0.8822], ["O", 0.6767, 0.678, 0.4341], ["O", 0.6779, 0.0902, 0.7149], ["B", 0.4776, 0.9956, 0.5913], ["B", 0.0517, 0.3599, 0.878], ["O", 0.949, 0.7419, 0.959], ["O", 0.4074, 0.8108, 0.7771], ["B", 0.8758, 0.9664, 0.5923], ["O", 0.8844, 0.4456, 0.5387], ["O", 0.9929, 0.4649, 0.8825], ["B", 0.8499, 0.7535, 0.8299], ["O", 0.1312, 0.6126, 0.9851], ["O", 0.7806, 0.6557, 0.8295], ["O", 0.5595, 0.9625, 0.5647], ["O", 0.8316, 0.1279, 0.5222], ["B", 0.1079, 0.6866, 0.7376], ["O", 0.3253, 0.1814, 0.4729], ["O", 0.0133, 0.1098, 0.812], ["O", 0.4804, 0.7442, 0.8951], ["O", 0.3395, 0.0246, 0.9525], ["B", 0.2283, 0.7004, 0.6816], ["O", 0.0251, 0.4216, 0.6905], ["B", 0.1417, 0.3611, 0.4879], ["B", 0.7651, 0.451, 0.5426], ["B", 0.5018, 0.3258, 0.9234], ["O", 0.8248, 0.7498, 0.6678], ["O", 0.8677, 0.6421, 0.593], ["B", 0.8499, 0.0082, 0.5219], ["O", 0.8923, 0.4082, 0.4224], ["O", 0.649, 0.5554, 0.8718], ["O", 0.034, 0.1035, 0.8789], ["O", 0.6648, 0.6655, 0.6109], ["O", 0.138, 0.334, 0.9039], ["O", 0.8711, 0.5539, 0.6876], ["B", 0.8177, 0.6595, 0.6934], ["B", 0.258, 0.2208, 0.8131], ["O", 0.8017, 0.8496, 0.7493], ["O", 0.4559, 0.7595, 0.9618], ["O", 0.2284, 0.2451, 0.7783], ["O", 0.0574, 0.1632, 0.7472], ["B", 0.5554, 0.1854, 0.6233], ["O", 0.8374, 0.8874, 0.6189], ["O", 0.184, 0.2806, 0.5134], ["B", 0.5578, 0.8621, 0.5424], ["O", 0.9124, 0.2942, 0.4919], ["B", 0.3932, 0.8312, 0.8157], ["O", 0.6745, 0.5946, 0.4961], ["O", 0.2516, 0.2363, 0.5987], ["O", 0.8508, 0.8556, 0.4292], ["B", 0.9505, 0.393, 0.5111], ["B", 0.2253, 0.1556, 0.5707], ["O", 0.5555, 0.112, 0.7718], ["B", 0.4881, 0.1413, 0.8763], ["B", 0.3492, 0.9959, 0.9141], ["B", 0.7384, 0.6325, 0.9328], ["O", 0.4848, 0.106, 0.6061], ["O", 0.8726, 0.958, 0.4865], ["B", 0.7059, 0.6827, 0.4723], ["O", 0.5234, 0.4408, 0.9118], ["O", 0.5751, 0.7538, 0.557], ["O", 0.2493, 0.7567, 0.4561], ["O", 0.7446, 0.0341, 0.7762], ["O", 0.3846, 0.9246, 0.601], ["O", 0.2041, 0.652, 0.7169], ["B", 0.8777, 0.8463, 0.6534], ["O", 0.9845, 0.9375, 0.9143], ["O", 0.6218, 0.1242, 0.4178], ["B", 0.5434, 0.9565, 0.4774], ["O", 0.4307, 0.4374, 0.57], ["O", 0.0594, 0.2123, 0.6249], ["O", 0.9352, 0.0644, 0.6032], ["O", 0.2774, 0.9127, 0.8984], ["B", 0.4469, 0.9711, 0.7105], ["O", 0.0739, 0.6732, 0.5949], ["B", 0.8732, 0.9729, 0.9248], ["B", 0.7485, 0.9048, 0.8734], ["B", 0.7181, 0.7631, 0.7465], ["B", 0.9381, 0.6933, 0.9234], ["B", 0.64, 0.4797, 0.4899], ["B", 0.8298, 0.9591, 0.7625], ["B", 0.538, 0.8175, 0.8703], ["B", 0.9759, 0.6097, 0.6062], ["O", 0.1335, 0.9274, 0.7119], ["B", 0.5254, 0.7291, 0.9313], ["O", 0.7719, 0.7737, 0.4875], ["O", 0.7592, 0.1987, 0.4602], ["O", 0.0213, 0.7532, 0.7193], ["O", 0.5206, 0.8879, 0.7253], ["B", 0.3721, 0.8045, 0.6046], ["O", 0.7174, 0.5057, 0.5734], ["B", 0.038, 0.8599, 0.7017]]}, "structure_after_r2scan": {"lattice_angstrom": [[11.361, 0.0, 0.0], [0.0, 11.361, 0.0], [0.0, 0.0, 34.782]], "sites_fractional": [["Ge", 0.0382, 0.0381, 0.4015], ["Ge", 0.2605, 0.2541, 0.4266], ["Ge", 0.0071, 0.4913, 0.3974], ["Ge", 0.2043, 0.6991, 0.4052], ["Ge", 0.5101, 0.0105, 0.3996], ["Ge", 0.7922, 0.2965, 0.4058], ["Ge", 0.4831, 0.4702, 0.421], ["Ge", 0.7548, 0.7508, 0.4012], ["Ge", 0.1433, 0.3567, 0.3675], ["Ge", 0.3629, 0.1368, 0.3721], ["Ge", 0.1267, 0.8692, 0.3689], ["Ge", 0.3749, 0.6078, 0.3709], ["Ge", 0.6207, 0.385, 0.3709], ["Ge", 0.8792, 0.1346, 0.367], ["Ge", 0.6253, 0.8724, 0.3629], ["Ge", 0.877, 0.6224, 0.3629], ["Ge", 0.0066, 0.2556, 0.3251], ["Ge", 0.2536, 0.0025, 0.3284], ["Ge", 0.0, 0.7529, 0.3254], ["Ge", 0.2488, 0.4954, 0.3261], ["Ge", 0.4996, 0.25, 0.329], ["Ge", 0.7535, 0.003, 0.3262], ["Ge", 0.4926, 0.7429, 0.3273], ["Ge", 0.7459, 0.4981, 0.3259], ["Ge", 0.125, 0.125, 0.2858], ["Ge", 0.375, 0.375, 0.2858], ["Ge", 0.125, 0.625, 0.2858], ["Ge", 0.375, 0.875, 0.2858], ["Ge", 0.625, 0.125, 0.2858], ["Ge", 0.875, 0.375, 0.2858], ["Ge", 0.625, 0.625, 0.2858], ["Ge", 0.875, 0.875, 0.2858], ["Ge", 0.0, 0.0, 0.245], ["Ge", 0.25, 0.25, 0.245], ["Ge", 0.0, 0.5, 0.245], ["Ge", 0.25, 0.75, 0.245], ["Ge", 0.5, 0.0, 0.245], ["Ge", 0.75, 0.25, 0.245], ["Ge", 0.5, 0.5, 0.245], ["Ge", 0.75, 0.75, 0.245], ["Ge", 0.125, 0.375, 0.2041], ["Ge", 0.375, 0.125, 0.2041], ["Ge", 0.125, 0.875, 0.2041], ["Ge", 0.375, 0.625, 0.2041], ["Ge", 0.625, 0.375, 0.2041], ["Ge", 0.875, 0.125, 0.2041], ["Ge", 0.625, 0.875, 0.2041], ["Ge", 0.875, 0.625, 0.2041], ["Ge", 0.0, 0.25, 0.1633], ["Ge", 0.25, 0.0, 0.1633], ["Ge", 0.0, 0.75, 0.1633], ["Ge", 0.25, 0.5, 0.1633], ["Ge", 0.5, 0.25, 0.1633], ["Ge", 0.75, 0.0, 0.1633], ["Ge", 0.5, 0.75, 0.1633], ["Ge", 0.75, 0.5, 0.1633], ["Ge", 0.125, 0.125, 0.1225], ["Ge", 0.375, 0.375, 0.1225], ["Ge", 0.125, 0.625, 0.1225], ["Ge", 0.375, 0.875, 0.1225], ["Ge", 0.625, 0.125, 0.1225], ["Ge", 0.875, 0.375, 0.1225], ["Ge", 0.625, 0.625, 0.1225], ["Ge", 0.875, 0.875, 0.1225], ["Ge", 0.0027, 0.9981, 0.0798], ["Ge", 0.2586, 0.2456, 0.0835], ["Ge", 0.9986, 0.4983, 0.0838], ["Ge", 0.2466, 0.7506, 0.0805], ["Ge", 0.5021, 0.9983, 0.0815], ["Ge", 0.753, 0.2517, 0.0823], ["Ge", 0.4996, 0.4959, 0.0802], ["Ge", 0.7515, 0.7518, 0.0815], ["Ge", 0.1282, 0.3705, 0.0479], ["Ge", 0.3796, 0.1228, 0.0405], ["Ge", 0.1299, 0.8769, 0.0358], ["Ge", 0.3626, 0.615, 0.0408], ["Ge", 0.6304, 0.3695, 0.0395], ["Ge", 0.878, 0.1314, 0.0414], ["Ge", 0.6307, 0.8808, 0.0398], ["Ge", 0.8788, 0.6235, 0.0428], ["Ge", 0.0333, 0.2349, 0.005], ["Ge", 0.2418, 0.0269, 0.9964], ["Ge", 0.0219, 0.721, 0.0022], ["Ge", 0.2158, 0.5008, 0.0013], ["Ge", 0.5272, 0.2223, 0.0009], ["Ge", 0.7393, 0.0289, 0.001], ["Ge", 0.5074, 0.7342, 0.0089], ["Ge", 0.7304, 0.5265, 0.0029], ["O", 0.4923, 0.1345, 0.8367], ["O", 0.0879, 0.6084, 0.4221], ["B", 0.6828, 0.5718, 0.8389], ["B", 0.3465, 0.6595, 0.4618], ["O", 0.5983, 0.1925, 0.6489], ["B", 0.988, 0.1924, 0.8432], ["B", 0.1408, 0.6996, 0.6164], ["O", 0.621, 0.0296, 0.4809], ["B", 0.151, 0.2615, 0.6203], ["B", 0.8238, 0.1948, 0.4951], ["O", 0.1655, 0.3648, 0.45], ["B", 0.9712, 0.1108, 0.7704], ["O", 0.9488, 0.529, 0.6369], ["O", 0.1625, 0.2909, 0.7082], ["O", 0.9354, 0.8994, 0.6782], ["O", 0.2574, 0.8891, 0.8278], ["O", 0.5174, 0.8593, 0.5021], ["O", 0.8468, 0.9915, 0.9661], ["O", 0.6842, 0.383, 0.516], ["O", 0.9327, 0.7303, 0.8163], ["O", 0.0864, 0.6499, 0.7778], ["O", 0.7521, 0.9659, 0.9064], ["O", 0.4696, 0.9356, 0.4428], ["B", 0.4777, 0.8608, 0.7518], ["B", 0.9406, 0.5049, 0.6749], ["O", 0.413, 0.0512, 0.8924], ["O", 0.226, 0.7623, 0.5982], ["O", 0.0362, 0.6797, 0.902], ["B", 0.1071, 0.3567, 0.6805], ["B", 0.0429, 0.0936, 0.5991], ["O", 0.5813, 0.4157, 0.4582], ["O", 0.7177, 0.6773, 0.7288], ["B", 0.1309, 0.2294, 0.7394], ["O", 0.6326, 0.1243, 0.9801], ["B", 0.6612, 0.1067, 0.4538], ["O", 0.5081, 0.2389, 0.8954], ["O", 0.0023, 0.3104, 0.8499], ["O", 0.4296, 0.7233, 0.6127], ["O", 0.4511, 0.1085, 0.6866], ["O", 0.6584, 0.4894, 0.8112], ["O", 0.1251, 0.0742, 0.5708], ["B", 0.5764, 0.4046, 0.82], ["O", 0.5723, 0.7918, 0.7597], ["O", 0.6041, 0.613, 0.0088], ["B", 0.0051, 0.0031, 0.8793], ["O", 0.4997, 0.4237, 0.8499], ["B", 0.7207, 0.5927, 0.5926], ["B", 0.6216, 0.107, 0.7503], ["O", 0.4205, 0.5787, 0.4635], ["B", 0.2648, 0.1932, 0.5038], ["B", 0.1978, 0.9264, 0.8597], ["O", 0.2186, 0.4145, 0.9579], ["B", 0.0386, 0.5842, 0.878], ["O", 0.0744, 0.5945, 0.8408], ["O", 0.4535, 0.811, 0.8329], ["O", 0.0448, 0.4273, 0.5022], ["O", 0.6459, 0.7095, 0.9364], ["O", 0.2499, 0.8274, 0.6803], ["B", 0.5536, 0.4701, 0.8817], ["O", 0.1316, 0.1305, 0.9843], ["O", 0.0207, 0.33, 0.9645], ["B", 0.1226, 0.355, 0.9439], ["B", 0.2147, 0.9219, 0.7027], ["O", 0.297, 0.133, 0.5367], ["B", 0.5273, 0.1913, 0.8045], ["O", 0.4585, 0.2878, 0.9608], ["O", 0.3802, 0.3575, 0.4159], ["O", 0.8127, 0.8604, 0.8502], ["O", 0.821, 0.9354, 0.5583], ["O", 0.13, 0.1309, 0.4251], ["O", 0.2888, 0.0118, 0.7102], ["B", 0.819, 0.8473, 0.4713], ["O", 0.1568, 0.355, 0.6445], ["O", 0.5759, 0.3015, 0.8009], ["O", 0.9084, 0.0116, 0.7614], ["O", 0.8316, 0.6776, 0.9085], ["B", 0.0284, 0.6604, 0.8118], ["O", 0.2333, 0.1662, 0.8387], ["O", 0.1576, 0.6579, 0.6533], ["O", 0.7617, 0.5381, 0.953], ["B", 0.5654, 0.1436, 0.6831], ["B", 0.465, 0.3595, 0.5723], ["B", 0.5331, 0.704, 0.5934], ["O", 0.0808, 0.9478, 0.8548], ["O", 0.5228, 0.2934, 0.5964], ["O", 0.6116, 0.8763, 0.8692], ["O", 0.6706, 0.6636, 0.4344], ["O", 0.6437, 0.1322, 0.7125], ["B", 0.4547, 0.9866, 0.5899], ["B", 0.0456, 0.3647, 0.8819], ["O", 0.9414, 0.7512, 0.9599], ["O", 0.3773, 0.8657, 0.7735], ["B", 0.8627, 0.9473, 0.5951], ["O", 0.8731, 0.4372, 0.5405], ["O", 0.0088, 0.4766, 0.8917], ["B", 0.828, 0.7523, 0.8334], ["O", 0.1216, 0.6138, 0.9852], ["O", 0.7385, 0.6726, 0.8304], ["O", 0.5341, 0.9522, 0.5629], ["O", 0.8194, 0.1168, 0.5247], ["B", 0.0854, 0.6949, 0.7421], ["O", 0.3208, 0.1837, 0.4697], ["O", 0.9766, 0.1549, 0.8063], ["O", 0.4788, 0.7372, 0.8952], ["O", 0.3261, 0.0149, 0.9536], ["B", 0.199, 0.718, 0.684], ["O", 0.0133, 0.4229, 0.6915], ["B", 0.1276, 0.3518, 0.4864], ["B", 0.7534, 0.4372, 0.5438], ["B", 0.4945, 0.3169, 0.9248], ["O", 0.8056, 0.7366, 0.6704], ["O", 0.8311, 0.6396, 0.5937], ["B", 0.8322, 0.9966, 0.5251], ["O", 0.8913, 0.4048, 0.4227], ["O", 0.6448, 0.549, 0.8763], ["O", 0.9725, 0.1176, 0.8733], ["O", 0.6255, 0.6471, 0.6096], ["O", 0.125, 0.3153, 0.9062], ["O", 0.8602, 0.5553, 0.6994], ["B", 0.7985, 0.6584, 0.7001], ["B", 0.2194, 0.1954, 0.8052], ["O", 0.7697, 0.8657, 0.7494], ["O", 0.4606, 0.764, 0.9612], ["O", 0.2116, 0.2313, 0.7699], ["O", 0.0315, 0.1642, 0.741], ["B", 0.5278, 0.1899, 0.6168], ["O", 0.8119, 0.8788, 0.6228], ["O", 0.1671, 0.264, 0.5101], ["B", 0.533, 0.8517, 0.5408], ["O", 0.9023, 0.2824, 0.4947], ["B", 0.3628, 0.8554, 0.8127], ["O", 0.668, 0.5758, 0.4959], ["O", 0.2359, 0.2396, 0.593], ["O", 0.8394, 0.8466, 0.4323], ["B", 0.9397, 0.3826, 0.5128], ["B", 0.2194, 0.1497, 0.5668], ["O", 0.5198, 0.1344, 0.7694], ["B", 0.4683, 0.1435, 0.8757], ["B", 0.3252, 0.0029, 0.9144], ["B", 0.7412, 0.6377, 0.9316], ["O", 0.4665, 0.094, 0.6063], ["O", 0.8594, 0.9433, 0.4908], ["B", 0.6974, 0.6668, 0.4728], ["O", 0.5238, 0.4335, 0.9177], ["O", 0.5431, 0.7428, 0.5559], ["O", 0.267, 0.736, 0.4546], ["O", 0.7077, 0.0548, 0.7716], ["O", 0.36, 0.9185, 0.6001], ["O", 0.182, 0.6724, 0.72], ["B", 0.8508, 0.8395, 0.6577], ["O", 0.9614, 0.9498, 0.9114], ["O", 0.6215, 0.1134, 0.4174], ["B", 0.5334, 0.9451, 0.4754], ["O", 0.4171, 0.4283, 0.5504], ["O", 0.0554, 0.1877, 0.6235], ["O", 0.9497, 0.0228, 0.6045], ["O", 0.2409, 0.9381, 0.8965], ["B", 0.4077, 0.0152, 0.7062], ["O", 0.0329, 0.6837, 0.5994], ["B", 0.8533, 0.9705, 0.9276], ["B", 0.7262, 0.8982, 0.875], ["B", 0.6845, 0.7807, 0.7455], ["B", 0.9404, 0.7019, 0.9243], ["B", 0.6382, 0.4593, 0.489], ["B", 0.7939, 0.9776, 0.761], ["B", 0.5148, 0.8083, 0.866], ["B", 0.9367, 0.6166, 0.6103], ["O", 0.1032, 0.931, 0.7158], ["B", 0.5303, 0.7349, 0.9309], ["O", 0.7578, 0.7594, 0.4893], ["O", 0.7545, 0.1843, 0.4616], ["O", 0.9924, 0.7589, 0.7266], ["O", 0.484, 0.9305, 0.7194], ["B", 0.3393, 0.8, 0.604], ["O", 0.6978, 0.4891, 0.574], ["B", 0.0062, 0.8634, 0.7075]]}, "definitions": "The barrier for holes is the channel's valence edge less the insulator's, and that for electrons is the insulator's conduction edge less the channel's. By our own rule, the glass's valence edge passes over one filled level for every 20 anions, which in oxides usually puts it 0.2 to 0.7 eV under the highest, and with nitrogen can put it further. Its conduction edge passes over up to as many empty levels that are spread over fewer than ten atoms.", "run_times": ["r²SCAN and HSE06 on the channel's crystal in our DFT code (8 atoms): 44 s on 16 vCPUs (Intel Xeon).", "melt, quench and vibrations of the glass with PET-MAD, 6 runs (130 atoms): 1,594 to 1,760 s each on 4 vCPUs (Intel Xeon).", "r²SCAN relaxation of the glass in our DFT code, 6 runs (130 atoms): 505 to 1,236 s each on 16 vCPUs (AMD EPYC, Intel Xeon).", "levels of the glass in our DFT code, once with HSE06 and twice with dielectric-dependent PBE0, 6 runs (130 atoms): 222 to 370 s each on 16 vCPUs (AMD EPYC, Intel Xeon).", "melt and quench of the insulator on the channel with PET-MAD, 10 runs (264 atoms): 1,296 to 1,881 s each on 16 vCPUs (AMD EPYC).", "r²SCAN relaxation of the stack in our DFT code, 10 runs (264 atoms): 231 to 494 s each on 16 vCPUs (AMD EPYC, Intel Xeon)."]}